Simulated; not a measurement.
{"formula": "LaBO3", "space_group": "P2_1/m", "property": "doping limits", "method": {"name": "r²SCAN supercells of the charged native defects, at one k-point, corrected for their size, and set against HSE06's band edges", "program": "VASP 6.6.1, with our DFT code for the band edges and the permittivity, and pydefect 0.10.1 for the correction", "known_error": "Where two crystals' limits differed by 0.75 eV or more, the one with the lower value had reached the higher measured carrier density in 26 of 26 p-type pairs, mostly against three oxides, and 36 of 47 n-type ones, and in wide gaps the limits can be too hopeful by 0.7 eV or more."}, "notes": ["The limits are from vacancies of La, B and O; the vacancy of a whole BO₃ ion; interstitial La, B and O; the antisites O on La, O on B, La on O and B on O. Net charges are in brackets, with any spin. With its electrons paired, each is taken at its usual charges, or, if it has none, at growing charges of both signs, up to one that is too great for it, and beyond 4 only as far as its ions' full charges lead. Unpaired electrons are tried where one of those states has a level for them. A listed state needn't be the defect's stable one anywhere in the gap, and at a high charge may include carriers that the host traps beside it. No molecular ion was calculated as an interstitial. The supercell has 60 atoms, and its images lie 10.0 Å apart. There, at one mean-value k-point, away from Γ, VASP relaxed 80 defect structures with PBEsol, and then, with r²SCAN, each defect's best at each charge that it held. A relaxation stops, often at its first step in the second functional, once it is predicted to gain under 4 meV more in the first or 8 meV in the second, and that gain is counted. One that runs out of steps may have up to 50 meV left. The size correction (after Kumagai and Oba) uses a static permittivity of 11.9 to 17.5 by axis.", "A limit is the Fermi level at which the first of these native defects costs nothing, and says nothing of whether a dopant dissolves or is shallow.", "The remaining notes are on the crystal's structure and ground state.", "A real form can lie above another if it is made at high pressure or temperature. DFT can also misrank two forms, as r²SCAN puts rutile above anatase, and hcp Co above bcc.", "The gap in r²SCAN is typically 20 to 30% too narrow, by our tests."], "caution": "Some of these results are doubtful; see the notes after them.", "values": {"host_band_gap_eV": 6.25, "p_type_limit_above_valence_band_eV": 0.98, "n_type_limit_below_conduction_band_eV": 1.43, "growth_for_these_limits": "the best for each doping"}, "structure": {"cell": {"a": 4.188, "b": 5.09, "c": 6.339, "beta": 107.87}, "sites": [["La", "2e", 0.12, 0.25, 0.2756], ["B", "2e", 0.4974, 0.25, 0.753], ["O", "2e", 0.8264, 0.25, 0.8836], ["O", "4f", 0.3421, 0.0173, 0.6721]], "relaxed_in": "r²SCAN", "starting_structure": "a measured one from the Crystallography Open Database"}, "ground_state": {"method": "r²SCAN", "program": "our DFT code", "energy_above_hull_meV_per_atom": 16, "magnetic_order": "none"}, "notes_on_the_results": {"notes": ["Aligned by the mean electrostatic potential, HSE06's valence-band top lies 0.76 eV below r²SCAN's, and its conduction-band bottom 0.71 eV above r²SCAN's, whose gap is 4.78 eV with the supercell's settings. The chemical potentials are bounded by the crystal's competing phases, calculated in our DFT code with r²SCAN at 0 K, and by O₂ at 1000 K and 1 bar, with free energies from CODATA and the NIST-JANAF tables. Any lower form of its own formula is ignored.", "p-type limit: 0.98 eV, counted from the valence-band top into the gap. With the Fermi level there, the O vacancy (2+) costs nothing. This is in the growth that favours p-type doping most, with chemical potentials, counted from the elements at 0 K, of −8.39 eV for La, −4.95 eV for B and −1.10 eV for O, in equilibrium with O₂ gas at 1000 K and 1 bar and solid La₄B₁₄O₂₇ from the Materials Project.", "In that growth, with the Fermi level at the valence-band top, the formation energies, in the order in which the donors would pin it, are −1.97 eV for the O vacancy (2+), −2.79 eV for the BO₃ vacancy (3+), −2.11 eV for interstitial B (3+), −1.88 eV for B on O (5+), 0.66 eV for B on O (4+, spin 1/2), 0.78 eV for the BO₃ vacancy (2+, spin 1/2), 1.29 eV for interstitial La (3+), 2.64 eV for B on O (3+), 3.78 eV for La on O (4+, spin 1/2), 6.20 eV for La on O (3+), 4.88 eV for interstitial La (2+, spin 1/2), 2.51 eV for the O vacancy (+, spin 1/2), 5.71 eV for B on O (2+, spin 1/2), 3.78 eV for O on B (+), 9.82 eV for La on O (2+, spin 1/2), 9.07 eV for B on O (+) and 13.89 eV for La on O (+). For a lower form of interstitial La (3+), a lower form of La on O (+), a lower form of La on O (3+), La on O (5+), a lower form of B on O (+) and a lower form of B on O (3+) there is only a rough estimate from PBEsol, by which each would pin the Fermi level later. Around the O vacancy (2+), one B atom nearby moves 1.1 Å away from the site, and then has 3 O at 1.34 to 1.50 Å.", "n-type limit: 1.43 eV, counted from the conduction-band bottom into the gap. With the Fermi level there, interstitial O (2−) costs nothing. This is in the growth that favours n-type doping most, with chemical potentials, counted from the elements at 0 K, of −2.29 eV for La, −0.35 eV for B and −4.66 eV for O, in equilibrium with solid La₂₆O₂₇(BO₃)₈ from the Materials Project and solid LaB₆ from the Materials Project.", "In that growth, with the Fermi level at the conduction-band bottom, the formation energies, in the order in which the acceptors would pin it, are −2.87 eV for interstitial O (2−), −3.77 eV for the B vacancy (3−), −2.62 eV for the La vacancy (3−), −1.11 eV for B on O (3−), 0.14 eV for B on O (2−, spin 1/2), 0.37 eV for the B vacancy (2−, spin 1/2), 3.34 eV for O on La (3−), 1.56 eV for interstitial O (−, spin 1/2), 3.12 eV for the La vacancy (2−, spin 1/2), 1.76 eV for B on O (−), 5.44 eV for O on B (2−, spin 1/2), 6.69 eV for La on O (2−, spin 1/2), 7.73 eV for O on La (2−, spin 1/2), 7.49 eV for La on O (−), 9.07 eV for O on B (−) and 12.15 eV for O on La (−). For O on La (5−), O on La (4−), a lower form of O on B (−), O on B (3−), O on B (5−) and La on O (3−) there is only a rough estimate from PBEsol, by which each would pin the Fermi level later. Interstitial O (2−) has 1 B at 1.42 Å.", "HSE06 often falls short in a gap this wide. DD-RSH-CAM, a hybrid whose exact exchange follows the crystal's screening in r²SCAN, puts the band edges 8.1 eV apart, by our DFT code and without spin–orbit coupling. In oxides that is often 0.5 eV or more too wide. With its edges in place of HSE06's, the same defects would give a p-type limit of 2.13 eV and an n-type limit of 2.15 eV. In our tests on four oxides and nitrides, published n-type limits lay within about 0.2 eV of DD-RSH-CAM's, and three p-type ones between the two hybrids'.", "O on La (+), O on B (3+) and O on B (2+) are left out, since each doesn't hold that charge here, and takes electrons from the valence band or from distant atoms. Whether a defect holds a charge was tested only in PBEsol or r²SCAN, so a state that is left out might be held with the Fermi level between r²SCAN's band edge and HSE06's. A hole or an electron in a wide orbital that is made of a band's own states is taken to move with that band's edge from r²SCAN to HSE06. The formation energies above include that change, which is 0.76 eV for the La vacancy (2−, spin 1/2).", "The remaining notes are on the crystal's structure and ground state.", "The crystal lies 16 meV per atom above another structure of this formula, a measured one (COD 2208746) in space group Pnma."]}, "run_times": {"this_property": ["Our DFT code, r²SCAN single point (10 atoms, 72 k-points): 7 s on 4 vCPUs (AMD EPYC).", "Our DFT code, HSE06 single point with band energies (10 atoms, 40 k-points, bands at 3 k-points): 35 s on 16 vCPUs (AMD EPYC).", "Our DFT code, r²SCAN single point with band energies (10 atoms, 144 k-points, bands at 4 k-points): 9 s on 4 vCPUs (AMD EPYC).", "Our DFT code, r²SCAN DFPT Γ-point phonons, permittivity and Born charges with their ground state (10 atoms, 72 k-points, further k-points of its own for the field's response): 13 s on 16 vCPUs (AMD EPYC).", "pydefect, finite-size charge corrections, 113 runs: 2 to 4 s each on 4 vCPUs, summing to 4.8 min.", "Our DFT code, r²SCAN DFPT permittivity and Born charges with their ground state (10 atoms, 72 k-points, further k-points of its own for the field's response): 8 s on 16 vCPUs (AMD EPYC).", "Our DFT code, RPA@r²SCAN dielectric matrix at one q-point with its ground state (10 atoms, 4 k-points, 1,154 empty bands, 150 eV screening cutoff): 13 s on 16 vCPUs (AMD EPYC).", "Our DFT code, DD-RSH-CAM single point (10 atoms, 40 k-points): 24 s on 16 vCPUs (Intel Xeon Platinum 8488C).", "Our DFT code, DD-RSH-CAM's screened stand-in single point with band energies (10 atoms, 40 k-points, bands at 3 k-points): 37 s on 16 vCPUs (AMD EPYC).", "Its runs, timed or not, include those on the perfect crystal, and any on an element, but not those behind its hull of competing phases."]}}